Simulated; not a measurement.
{"formula": "CaHfS3", "space_group": "Pnma", "property": "point defect", "of": {"defect": "Li on Ca's site"}, "method": {"name": "r²SCAN supercell at one k-point, searched from several starting structures in PBEsol, corrected for its size, and set against HSE06's band edges", "program": "VASP 6.6.1, with our DFT code for the band edges and the permittivity, and pydefect 0.10.1 for the correction", "known_error": "Twenty-four acceptors' levels were 0.26 eV from measured ones on average, and mostly too deep; formation energies were 0.5 eV off for Schottky and Frenkel pairs, nearly all in halides, and a like calculation of neutral oxygen vacancies was 0.8 eV off."}, "notes": ["Charges from +3 to −1 were calculated, in a supercell of 60 atoms whose images lie 9.6 Å apart. There, at one mean-value k-point, away from Γ, VASP relaxed 17 defect structures with PBEsol, and then, with r²SCAN, the best at each charge that the defect held. A relaxation stops, often at its first step in the second functional, once it is predicted to gain under 4 meV more in the first or 8 meV in the second, and that gain is counted. One that runs out of steps may have up to 50 meV left. The size correction (after Kumagai and Oba) uses a static permittivity of 32 to 34 by axis.", "This Li has no valence electron left to give once the defect's charge is −1, so at +3 the further holes are on the host's atoms. Only the nearest neighbours are listed, so longer bonds may be left out.", "The remaining notes are on the crystal's structure and ground state.", "The gap in r²SCAN is typically 20 to 30% too narrow, by our tests."], "caution": "Some of these results are doubtful; see the notes after them.", "values": {"host_band_gap_eV": 2.34, "stable_charges": [3, -1], "further_charges_may_be_stable": true, "transition_levels": [{"charges": "+3/-1", "above_valence_band_eV": 0.32, "below_conduction_band_eV": 2.02}], "formation_energy_with_fermi_level_at_valence_band_top_eV": {"+3": 0.45, "+1": 1.25, "-1": 1.72}, "formation_energy_with_fermi_level_in_mid_gap_eV": 0.55, "growth_for_these_energies": {"favours_the_defect": "most", "chemical_potentials_from_elements_at_0_K_eV": {"Li": -2.47, "Ca": -4.87}, "in_equilibrium_with": ["the phases into which the crystal would decompose, in its place", "solid HfS₂ from the Materials Project", "solid Ca₆HfS₈ (structure by analogy)", "solid HfS₃ from the Materials Project", "solid Li₂HfS₃ from Alexandria"]}}, "structure": {"cell": {"a": 6.999, "b": 9.562, "c": 6.533}, "sites": [["Ca", "4c", 0.0908, 0.25, 0.4681], ["Hf", "4a", 0, 0, 0], ["S", "4c", 0.4672, 0.25, 0.622], ["S", "8d", 0.1911, 0.5616, 0.6841]], "relaxed_in": "r²SCAN", "starting_structure": "a calculated one from the Materials Project"}, "ground_state": {"method": "r²SCAN", "program": "our DFT code", "energy_above_hull_meV_per_atom": 30, "magnetic_order": "none"}, "notes_on_the_results": {"notes": ["Aligned by the mean electrostatic potential, HSE06's valence-band top lies 0.33 eV below r²SCAN's, and its conduction-band bottom 0.17 eV above r²SCAN's, whose gap is 1.85 eV with the supercell's settings. These values leave out spin–orbit coupling, which narrows the ground state's gap by 0.06 eV. Unless it is said below, a deep level stays put while those edges move, so its depth changes by that edge's shift.", "The level (+3/−1) is where those two charges cross, but the charge +2 may be stable between them, since its electron might trap itself in so polar a crystal, and no distortion that would trap it was calculated. Whatever that state's energy, the charges +3 and +1 cross 0.40 eV above the valence-band top and 1.94 eV below the conduction-band bottom. The charge of −1 may not be stable at all, since the state at a charge of +2 may lie lower.", "At a charge of −1, it has 5 S at 2.49 to 3.57 Å, where Ca had 8 S at 2.81 to 3.37 Å (of which 3 S are now 3.27 to 3.65 Å away), and lies 0.7 Å off the site. At a charge of +3, it has 5 S at 2.48 to 2.70 Å, where Ca had 8 S at 2.81 to 3.37 Å (of which 3 S are now 3.19 to 4.40 Å away), and lies 0.8 Å off the site, and one S atom has moved 1.9 Å off its site, and two S have formed a bond of 2.11 Å.", "At a charge of +1 it or the atoms near it can rearrange, but the best such structure that was found misses being stable by 0.17 eV where it comes nearest: it has 6 S at 2.56 to 2.88 Å, where Ca had 8 S at 2.81 to 3.37 Å (of which 2 S are now 3.82 to 3.86 Å away), and lies 0.5 Å off the site, and 2 S atoms have moved 0.8 to 0.9 Å off their sites, and two S have formed a bond of 2.14 Å.", "These energies put the crystal 30 meV per atom above its competing phases of other formulas, which is within the functional's error, so it is taken as level with them, which narrows the chemical potentials' range or fixes them.", "These further numbers aren't settled. A state at a charge of +2 isn't counted, since this method can't put a further, loosely held hole on the same footing as the trapped first one. If it is counted, then by r²SCAN's own states, at +3, +2, +1 and −1, without the trapped one, (+3/−1) lies 0.32 eV above the valence-band top, and the metastable (+3/+2) lies 0.69 eV above the valence-band top. The distortion that traps the hole costs 0.71 eV, so that its light would peak at 1.51 eV.", "With the Fermi level at the valence-band top, the formation energy is 1.59 eV at a charge of 0. By these runs that charge is never stable.", "With the Fermi level less than 0.62 eV below the conduction-band bottom its energy is below zero, so it would form until it had pushed the Fermi level back."]}, "run_times": {"this_property": ["Our DFT code, r²SCAN single point (20 atoms, 24 k-points): 15 s on 4 vCPUs (AMD EPYC).", "Our DFT code, HSE06 single point with band energies (20 atoms, 24 k-points, bands at 4 k-points): 3.3 min on 16 vCPUs (AMD EPYC).", "Our DFT code, r²SCAN single point with band energies (20 atoms, 54 k-points, bands at 4 k-points): 21 s on 4 vCPUs (AMD EPYC).", "Our DFT code, r²SCAN DFPT Γ-point phonons, permittivity and Born charges with their ground state (20 atoms, 36 k-points, further k-points of its own for the field's response): 2.5 min on 16 vCPUs (AMD EPYC).", "pydefect, finite-size charge corrections, 32 runs: 2 to 4 s each on 4 vCPUs (AMD EPYC), summing to 84 s.", "Its runs, timed or not, include those on the perfect crystal, and any on an element, but not those behind its hull of competing phases."]}}